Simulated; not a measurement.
{"formula": "MgAu4Al3", "space_group": "I4/mmm", "property": "electric field gradients and quadrupole couplings", "method": {"name": "r²SCAN", "program": "dft", "known_error": "These runs use's own PAW data, which differ from the ground state's."}, "notes": ["The gradients are for atoms at rest. Vzz is the tensor's principal value of largest size. A coupling is the size of eQVzz/h, for the isotope's tabulated quadrupole moment Q (Stone, IAEA, INDC(NDS)-0833, 2021). A site's number counts its element's sites in the structure's order.", "Spin–orbit coupling is left out, which can move the gradients at and beside Au. In our tests it moved some heavy elements' by next to nothing, and Bi's in Bi₂Se₃ by over half."], "caution": "Some of these results are doubtful; see the notes after them.", "structure": {"cell": {"a": 4.466, "c": 13.126}, "sites": [["Mg", "2a", 0, 0, 0], ["Au", "8g", 0, 0.5, 0.1294], ["Al", "2b", 0, 0, 0.5], ["Al", "4e", 0, 0, 0.2506]], "relaxed_in": "r²SCAN", "starting_structure": "a calculated one from the Alexandria database"}, "values": {"sites": {"Mg": {"Vzz_1e21_V_per_m2": -0.07, "asymmetry": 0.0, "isotope": "25Mg", "quadrupole_coupling_size_MHz": 0.355, "highest_NQR_line_MHz": 0.106}, "Au": {"Vzz_1e21_V_per_m2": -2.24, "asymmetry": 0.91, "Vzz_axis": "at right angles to c", "isotope": "197Au", "quadrupole_coupling_size_MHz": 29.6, "highest_NQR_line_MHz": 16.7}, "Al1": {"Vzz_1e21_V_per_m2": 0.85, "asymmetry": 0.0, "isotope": "27Al", "quadrupole_coupling_size_MHz": 3.01, "highest_NQR_line_MHz": 0.904}, "Al2": {"Vzz_1e21_V_per_m2": -0.04}}}, "ground_state": {"method": "r²SCAN", "program": "dft", "energy_above_hull_meV_per_atom": 102, "magnetic_order": "none"}, "notes_on_the_results": {"notes": ["At Au, a coarser mesh of k-points changes the gradient by 7%.", "By Löwdin's projections in the DFT code, Au's d orbitals hold 9.65 electrons, and dxy + dx²−y² − (dxz + dyz)/2 − dz² is +0.03, with z along the axis of Vzz. These counts move charge from anions to cations, so they compare only between sites with like neighbours, and to about 0.03 electron. A positive imbalance makes Vzz more positive, but uneven p orbitals, which aren't counted, often outweigh it.", "The gradient at Au is less sure than the known error says. Those of linear gold(I) were 11 to 38% too small, and those of square-planar gold(III) up to 1.9 mm/s off, most of all where the measured one is near zero.", "At Mg, Al1 and Al2, a coarser mesh of k-points may change the gradient by up to a quarter, or by 0.04 × 10²¹ V/m² where it is small.", "At Al2 the asymmetry comes out as 0.00, and 27Al's coupling and highest NQR line as 0.134 and 0.04 MHz. Only Vzz is given as a value, and it shows only that the gradient is near zero, since in a metal so small a one may be mostly the k-mesh's noise.", "Where the asymmetry is near 1, Vzz's sign and axis say little."]}, "run_times": {"this_property": ["r²SCAN single point with electric field gradients (8 atoms, 3,087 k-points): 59 s on 4 vCPUs (Intel Xeon).", "r²SCAN single point with electric field gradients on a coarser k-mesh as a check (8 atoms, 1,600 k-points): 73 s on 4 vCPUs (Intel Xeon).", "r²SCAN single point (8 atoms, 800 k-points): 19 s on 4 vCPUs (Intel Xeon).", "Together these used 10 vCPU-minutes."]}}